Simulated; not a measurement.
{"formula": "Ca4Al6O12(SO4)", "space_group": "I-43m", "property": "electric field gradients and quadrupole couplings", "method": {"name": "r²SCAN", "program": "dft", "known_error": "In our tests on 74 crystals, 83 quadrupole couplings of various elements lay typically 10% from the measured ones, and within 25% four times in five, though small ones can be far off."}, "notes": ["The gradients are for atoms at rest. Vzz is the tensor's principal value of largest size. A coupling is the size of eQVzz/h, for the isotope's tabulated quadrupole moment Q (Stone, IAEA, INDC(NDS)-0833, 2021). A site's number counts its element's sites in the structure's order.", "The remaining notes are on the crystal's structure and ground state.", "The gap in r²SCAN is typically 20 to 30% too narrow, by our tests."], "caution": "Some of these results are doubtful; see the notes after them.", "values": {"sites": {"Ca": {"Vzz_1e21_V_per_m2": 3.7, "asymmetry": 0.0, "isotope": "43Ca", "quadrupole_coupling_size_MHz": 3.65, "highest_NQR_line_MHz": 0.782}, "Al": {"Vzz_1e21_V_per_m2": 1.61, "asymmetry": 0.0, "Vzz_axis": "along ⟨100⟩", "isotope": "27Al", "quadrupole_coupling_size_MHz": 5.72, "highest_NQR_line_MHz": 1.72}, "S": {"Vzz_1e21_V_per_m2": 0.0}, "O1": {"Vzz_1e21_V_per_m2": 14.1, "asymmetry": 0.0, "isotope": "17O", "quadrupole_coupling_size_MHz": 8.71, "highest_NQR_line_MHz": 2.61}, "O2": {"Vzz_1e21_V_per_m2": 2.06, "asymmetry": 0.93, "isotope": "17O", "quadrupole_coupling_size_MHz": 1.27, "highest_NQR_line_MHz": 0.341}}}, "structure": {"cell": {"a": 9.328}, "sites": [["Ca", "8c", 0.2356, 0.2356, 0.2356], ["Al", "12d", 0.25, 0.5, 0], ["S", "2a", 0, 0, 0], ["O", "8c", 0.0918, 0.0918, 0.0918], ["O", "24g", 0.157, 0.157, 0.5372]], "relaxed_in": "r²SCAN", "starting_structure": "a calculated one from the Alexandria database"}, "ground_state": {"method": "r²SCAN", "program": "dft", "energy_above_hull_meV_per_atom": 53, "magnetic_order": "none"}, "notes_on_the_results": {"notes": ["Among the atoms of Al, Vzz lies along 3 different directions.", "By Löwdin's projections, Al's p orbital along the axis of Vzz holds 0.37 electrons, and the two across it 0.42 each on average. These counts move charge from anions to cations, so they compare only between sites with like neighbours, and to about 0.03 electron. In our tests an imbalance of under 0.2 electron followed the gradient poorly.", "Where the asymmetry is near 1, Vzz's sign and axis say little.", "The remaining notes are on the crystal's structure and ground state.", "Another structure of this formula, one from the Materials Project in space group Aem2, lies 43 meV per atom below the crystal."]}, "run_times": {"this_property": ["r²SCAN single point with electric field gradients (27 atoms, 5×5×5 k-mesh): 15 s on 4 vCPUs (AMD EPYC).", "r²SCAN single point (27 atoms, 5×5×5 k-mesh): 24 s on 4 vCPUs (AMD EPYC).", "Together these used 2.6 vCPU-minutes."]}}